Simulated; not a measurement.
{"formula": "HgCrTeO6", "space_group": "C2/c", "property": "refractive index and optical absorption", "method": {"name": "r²SCAN by independent particles, moved to HSE06's gap, without excitons, local fields, phonons or spin–orbit coupling", "program": "dft", "known_error": "We have no test on magnets, and in our tests on 54 other crystals with direct gaps over 1.2 eV, it missed the refractive index measured below the gap by 3% on average."}, "notes": ["The onsets share the error of HSE06's gap. In our tests on 44 magnetic insulators of 3d metals, HSE06 missed the measured gap, mostly an edge of absorption, by 0.7 eV on average, and was usually too wide.", "The remaining notes are on the crystal's structure and ground state.", "r²SCAN can choose the wrong magnetic order, or give one to a crystal that really has none."], "caution": "Some of these results are doubtful; see the notes after them.", "structure": {"cell": {"a": 5.089, "b": 9.047, "c": 10.217, "beta": 96.16}, "sites": [["Hg", "4a", 0, 0, 0], ["Cr", "4e", 0, 0.3021, 0.25], ["Te", "4e", 0, 0.6217, 0.25], ["O", "8f", 0.1047, 0.4563, 0.1472], ["O", "8f", 0.1695, 0.1478, 0.1387], ["O", "8f", 0.1841, 0.2411, 0.6489]], "relaxed_in": "r²SCAN", "starting_structure": "a calculated one from the Open Quantum Materials Database"}, "values": {"refractive_index_at_long_wavelengths": 2.1, "electronic_permittivity": 4.39, "refractive_index_at_589_nm": 2.17, "refractive_index_at_589_nm_by_polarisation": {"at 22° from c": 2.07, "at 23° from b": 2.21, "at 35° from a": 2.23}, "birefringence_at_long_wavelengths": 0.136, "birefringence_at_589_nm": 0.156, "abbe_number": 17, "onset_of_direct_absorption_at_1_per_μm_eV": 2.9, "onset_above_band_gap_eV": 0.05, "onset_of_direct_absorption_at_10_per_μm_eV": 4.05, "direct_absorption_at_589_nm_per_μm": 0, "efficiency_of_an_ideal_solar_cell_0.5_μm_thick_by_direct_absorption_percent": 4.1}, "ground_state": {"method": "r²SCAN", "program": "dft", "energy_above_hull_meV_per_atom": 12, "magnetic_order": "antiferromagnetic"}, "notes_on_the_results": {"notes": ["Every transition is moved up by 1.94 eV, which makes the least direct gap 2.87 eV, as in HSE06. The band gap in HSE06 is 2.85 eV, and without phonons nothing is absorbed between the two.", "The transition across r²SCAN's least direct gap is forbidden or nearly so: its Kane energy 2|p|²/m is under 0.01 eV. No transition at that point up to 3.0 eV higher has a mean Kane energy of 1 eV.", "Some polarisation reaches 1 per μm at 2.89 eV, and at 2.97 eV all of them do, a spread of 0.08 eV. The first polarisation lies at 34° from a and the last at 31° from b, 87° apart.", "Up to 10 eV, the mean ε₂, smoothed by 0.1 eV, has peaks of 0.66 at 3.0 eV, 0.52 at 3.5 eV, 2.3 at 4.7 eV and 5.3 at 6.9 eV.", "Sunlight (AM1.5G) offers 2.7 mA/cm² above the band gap of 2.85 eV, of which a film 500 nm thick on a mirror, with no reflection at its front, absorbs 1.7. With only the radiative loss of a perfect absorber with that gap, a film's efficiency would be 4.1%. That is as uncertain as the absorption near the edge.", "The shift exceeds the gap that it corrects, so the strength of the absorption near the edge is uncertain. Where that absorption is strong, the index is uncertain too, even at long wavelengths. In a magnet one shift for all transitions is crude, and those within an ion's own shell, which colour many such crystals, are missing. If p, d or f levels of Hg and Te form a band edge, spin–orbit coupling mixes them, which can brighten a weak or forbidden transition, though not one that parity forbids, and can shrink the spread between polarisations.", "The remaining notes are on the crystal's structure and ground state.", "The crystal's relaxation moved far from the starting structure.", "Without a U, the gap in r²SCAN of a compound with moments on an open d shell can be several times too narrow."]}, "run_times": {"this_property": ["HSE06 single point with band energies (36 atoms, 16 k-points, bands at 5 k-points, spin-polarised): 75 s on 32 vCPUs (AMD EPYC).", "r²SCAN single point with independent-particle optics (36 atoms, 90 k-points, 295 bands, k·p interpolation between the k-points, spin-polarised): 2.7 min on 16 vCPUs (AMD EPYC).", "r²SCAN single point with independent-particle optics (36 atoms, 90 k-points, 1 k-point for the optics, 66 empty bands, spin-polarised): 59 s on 16 vCPUs (AMD EPYC).", "Together these used 99 vCPU-minutes."]}}